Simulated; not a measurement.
{"series": "A molecule breaks one of a surface atom's bonds (the etchant: HX; the proton's relay: none; the surface: Si₀.₅Ge₀.₅(100)-(2×1), with one X on each dimer atom; the site: atom 49, (*Ge)(*GeX)(*Si)SiX; the bond: to *GeX (a dimer bond); the atom's end groups: X; the atom's bonds to the solid: 3)", "what_changes": "the halogen X", "about": "These values are gathered from the members' own records, and the series may have further members that aren't given here. A pair of members is compared in the methods that have both. The methods disagree on it if two put it in opposite orders, each by more than any stated margin, and it's otherwise too close to tell if one is within that margin. Signs are counted likewise. A percentage is null where the mean size is within the margin. Agreement between methods doesn't show that they're right.", "quantities": [{"quantity": "the saddle's energy from the gas, in eV", "methods_and_checks": ["Plane-wave PAW DFT on slabs in the DFT code, with no zero-point terms. A learned potential proposed the structures, r²SCAN+rVV10 converged them, and any other method is a single point on those. Where 17 saddles from the same search were set against experiments, mostly for small molecules on silicon and metals, r²SCAN+rVV10's energy from the gas was off by 0.38 eV on average (70% of their mean size), and too low in 16. Against seven measured activation energies of eliminations from silanes, halodisilanes and germanes in the gas, r²SCAN+rVV10 with zero-point terms was off by 0.18 eV on average (8%), and missed our mark on the changes between like reactions (0.28 eV off, or about 100% of their mean size). On those molecules ωB97M-V (7%) and CCSD(T) (5%) met our marks. The highest step of one atom's removal didn't predict the measured activation energies of eight whole etches of Si and SiO₂, and missed our mark. Three of those, all by halogens or their atoms, had a stage for which no path to a stable product was found, and the other five were off by 0.8 eV on average (about 80%). RPBE has no dispersion term, so can put a state that dispersion binds, as it does a large adsorbed molecule, far too high. The methods' agreement is therefore also counted without it."], "members": [{"member": "F", "note": "Its own record lists a doubt. A proton is held on the way by the surface's own F, so the surface helps this path as a base or a relay would. The Si–Ge bond parts before saddle 2, as the proton makes a new HF with a Ge atom's F. That saddle, which sets the barrier, is this HF's splitting on Ge. In intermediate 2 that HF is whole and only hydrogen-bonded, so it can leave instead, having moved an F from Ge to Si. ", "r²SCAN+rVV10": 0.38, "HSE06-D3(BJ)": 0.72, "rev-vdW-DF2": 0.35, "RPBE": 0.96, "ωB97M-V": 0.47}, {"member": "Cl", "note": "Its own record lists a doubt.", "r²SCAN+rVV10": 1.51, "HSE06-D3(BJ)": 1.57, "rev-vdW-DF2": 1.42, "RPBE": 2.23, "ωB97M-V": 1.69}], "agreement": {"margin": 0.03, "all methods but RPBE": {"on_each_member's_sign": {"agree": 2, "disagree": 0}, "on_each_pair's_order": {"agree": 1, "disagree": 0}}, "all methods": {"on_each_member's_sign": {"agree": 2, "disagree": 0}, "on_each_pair's_order": {"agree": 1, "disagree": 0}}, "HSE06-D3(BJ) against r²SCAN+rVV10": {"on_each_member's_sign": {"agree": 2, "disagree": 0}, "on_each_pair's_order": {"agree": 1, "disagree": 0}, "mean_difference": 0.2, "mean_absolute_difference_as_percent_of_the_mean_size": 21.2, "mean_absolute_difference_in_changes_between_members_as_percent_of_their_mean_size": 24.8}, "rev-vdW-DF2 against r²SCAN+rVV10": {"on_each_member's_sign": {"agree": 2, "disagree": 0}, "on_each_pair's_order": {"agree": 1, "disagree": 0}, "mean_difference": -0.06, "mean_absolute_difference_as_percent_of_the_mean_size": 6.3, "mean_absolute_difference_in_changes_between_members_as_percent_of_their_mean_size": 5.3}, "ωB97M-V against r²SCAN+rVV10": {"on_each_member's_sign": {"agree": 2, "disagree": 0}, "on_each_pair's_order": {"agree": 1, "disagree": 0}, "mean_difference": 0.135, "mean_absolute_difference_as_percent_of_the_mean_size": 14.3, "mean_absolute_difference_in_changes_between_members_as_percent_of_their_mean_size": 8.0}, "RPBE against r²SCAN+rVV10": {"on_each_member's_sign": {"agree": 2, "disagree": 0}, "on_each_pair's_order": {"agree": 1, "disagree": 0}, "mean_difference": 0.65, "mean_absolute_difference_as_percent_of_the_mean_size": 68.8, "mean_absolute_difference_in_changes_between_members_as_percent_of_their_mean_size": 12.4}}}, {"quantity": "the adsorption energy, in eV", "methods_and_checks": ["Plane-wave PAW DFT on slabs in the DFT code, with no zero-point terms. A learned potential proposed the structures, r²SCAN+rVV10 converged them, and any other method is a single point on those. Where 17 saddles from the same search were set against experiments, mostly for small molecules on silicon and metals, r²SCAN+rVV10's energy from the gas was off by 0.38 eV on average (70% of their mean size), and too low in 16. Against seven measured activation energies of eliminations from silanes, halodisilanes and germanes in the gas, r²SCAN+rVV10 with zero-point terms was off by 0.18 eV on average (8%), and missed our mark on the changes between like reactions (0.28 eV off, or about 100% of their mean size). On those molecules ωB97M-V (7%) and CCSD(T) (5%) met our marks. The highest step of one atom's removal didn't predict the measured activation energies of eight whole etches of Si and SiO₂, and missed our mark. Three of those, all by halogens or their atoms, had a stage for which no path to a stable product was found, and the other five were off by 0.8 eV on average (about 80%). RPBE has no dispersion term, so can put a state that dispersion binds, as it does a large adsorbed molecule, far too high. The methods' agreement is therefore also counted without it."], "members": [{"member": "F", "note": "Its own record lists a doubt.", "r²SCAN+rVV10": -0.58, "HSE06-D3(BJ)": -0.47, "rev-vdW-DF2": -0.49, "RPBE": -0.12, "ωB97M-V": -0.57}, {"member": "Cl", "note": "Its own record lists a doubt.", "r²SCAN+rVV10": -0.16, "HSE06-D3(BJ)": -0.18, "rev-vdW-DF2": -0.15, "RPBE": 0.05, "ωB97M-V": -0.16}], "agreement": {"margin": 0.03, "all methods but RPBE": {"on_each_member's_sign": {"agree": 2, "disagree": 0}, "on_each_pair's_order": {"agree": 1, "disagree": 0}}, "all methods": {"on_each_member's_sign": {"agree": 1, "disagree": 1}, "on_each_pair's_order": {"agree": 1, "disagree": 0}}, "HSE06-D3(BJ) against r²SCAN+rVV10": {"on_each_member's_sign": {"agree": 2, "disagree": 0}, "on_each_pair's_order": {"agree": 1, "disagree": 0}, "mean_difference": 0.045, "mean_absolute_difference_as_percent_of_the_mean_size": 17.6, "mean_absolute_difference_in_changes_between_members_as_percent_of_their_mean_size": 31.0}, "rev-vdW-DF2 against r²SCAN+rVV10": {"on_each_member's_sign": {"agree": 2, "disagree": 0}, "on_each_pair's_order": {"agree": 1, "disagree": 0}, "mean_difference": 0.05, "mean_absolute_difference_as_percent_of_the_mean_size": 13.5, "mean_absolute_difference_in_changes_between_members_as_percent_of_their_mean_size": 19.0}, "ωB97M-V against r²SCAN+rVV10": {"on_each_member's_sign": {"agree": 2, "disagree": 0}, "on_each_pair's_order": {"agree": 1, "disagree": 0}, "mean_difference": 0.005, "mean_absolute_difference_as_percent_of_the_mean_size": 1.4, "mean_absolute_difference_in_changes_between_members_as_percent_of_their_mean_size": 2.4}, "RPBE against r²SCAN+rVV10": {"on_each_member's_sign": {"agree": 1, "disagree": 1}, "on_each_pair's_order": {"agree": 1, "disagree": 0}, "mean_difference": 0.335, "mean_absolute_difference_as_percent_of_the_mean_size": 90.5, "mean_absolute_difference_in_changes_between_members_as_percent_of_their_mean_size": 59.5}}}, {"quantity": "the reaction energy, in eV", "methods_and_checks": ["Plane-wave PAW DFT on slabs in the DFT code, with no zero-point terms. A learned potential proposed the structures, r²SCAN+rVV10 converged them, and any other method is a single point on those. Where 17 saddles from the same search were set against experiments, mostly for small molecules on silicon and metals, r²SCAN+rVV10's energy from the gas was off by 0.38 eV on average (70% of their mean size), and too low in 16. Against seven measured activation energies of eliminations from silanes, halodisilanes and germanes in the gas, r²SCAN+rVV10 with zero-point terms was off by 0.18 eV on average (8%), and missed our mark on the changes between like reactions (0.28 eV off, or about 100% of their mean size). On those molecules ωB97M-V (7%) and CCSD(T) (5%) met our marks. The highest step of one atom's removal didn't predict the measured activation energies of eight whole etches of Si and SiO₂, and missed our mark. Three of those, all by halogens or their atoms, had a stage for which no path to a stable product was found, and the other five were off by 0.8 eV on average (about 80%). RPBE has no dispersion term, so can put a state that dispersion binds, as it does a large adsorbed molecule, far too high. The methods' agreement is therefore also counted without it."], "members": [{"member": "F", "note": "Its own record lists a doubt.", "r²SCAN+rVV10": -1.78, "HSE06-D3(BJ)": -1.51, "rev-vdW-DF2": -1.53, "RPBE": -0.96, "ωB97M-V": -1.86}, {"member": "Cl", "note": "Its own record lists a doubt. It's to the lowest product found. The path's own is -0.14 eV in r²SCAN+rVV10. ", "r²SCAN+rVV10": -0.47, "HSE06-D3(BJ)": -0.45, "rev-vdW-DF2": -0.35, "RPBE": 0.54, "ωB97M-V": -0.6}], "agreement": {"margin": 0.03, "all methods but RPBE": {"on_each_member's_sign": {"agree": 2, "disagree": 0}, "on_each_pair's_order": {"agree": 1, "disagree": 0}}, "all methods": {"on_each_member's_sign": {"agree": 1, "disagree": 1}, "on_each_pair's_order": {"agree": 1, "disagree": 0}}, "HSE06-D3(BJ) against r²SCAN+rVV10": {"on_each_member's_sign": {"agree": 2, "disagree": 0}, "on_each_pair's_order": {"agree": 1, "disagree": 0}, "mean_difference": 0.145, "mean_absolute_difference_as_percent_of_the_mean_size": 12.9, "mean_absolute_difference_in_changes_between_members_as_percent_of_their_mean_size": 19.1}, "rev-vdW-DF2 against r²SCAN+rVV10": {"on_each_member's_sign": {"agree": 2, "disagree": 0}, "on_each_pair's_order": {"agree": 1, "disagree": 0}, "mean_difference": 0.185, "mean_absolute_difference_as_percent_of_the_mean_size": 16.4, "mean_absolute_difference_in_changes_between_members_as_percent_of_their_mean_size": 9.9}, "ωB97M-V against r²SCAN+rVV10": {"on_each_member's_sign": {"agree": 2, "disagree": 0}, "on_each_pair's_order": {"agree": 1, "disagree": 0}, "mean_difference": -0.105, "mean_absolute_difference_as_percent_of_the_mean_size": 9.3, "mean_absolute_difference_in_changes_between_members_as_percent_of_their_mean_size": 3.8}, "RPBE against r²SCAN+rVV10": {"on_each_member's_sign": {"agree": 1, "disagree": 1}, "on_each_pair's_order": {"agree": 1, "disagree": 0}, "mean_difference": 0.915, "mean_absolute_difference_as_percent_of_the_mean_size": 81.3, "mean_absolute_difference_in_changes_between_members_as_percent_of_their_mean_size": 14.5}}}]}